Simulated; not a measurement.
{"molecule": "Ga(OiPr)", "what": "The cross section and rate for the ionisation of isopropoxogallium by electrons, with its polarisability, in the gas", "formula": "C3H7GaO", "ligands": {"OiPr": "isopropoxo"}, "about": "Each species is calculated as one molecule in vacuum, in its lowest form found. Molecules are chosen to fill series, and some have never been made.", "series": ["The ions of M(OiPr), in the gas", "The ions of GaX, in the gas", "The ions of GaHₙ(OiPr), in the gas", "The ions of GaMeₙ(OiPr), in the gas", "The ions of GaClₙ(OiPr), in the gas", "The ions of Ga(OiPr)ₙ, in the gas"], "method": {"structure": "The lowest form found of the neutral, a singlet, from starts that the learned potential OrbMol-v2 proposed. It was relaxed in ωB97X-D3(BJ), in PySCF.", "cross_section": "The binary-encounter-Bethe (BEB) model of Kim and Rudd (Phys. Rev. A 50, 3954), a formula with no fitted constant, on the binding and kinetic energies of Hartree–Fock orbitals from PySCF 2.15.1. Those are in def2-TZVP. The level with the largest share (84%) of the orbital that ωB97X-D3(BJ)'s ion lacks is moved to ωB97M-V's vertical ionisation energy, as is any that lies above that, and the others keep Hartree–Fock's energies, which are often too deep. The rates depend strongly on those levels, so they're rougher than the peak. It's the total over all the ions that a collision gives, but leaves out excitation followed by autoionisation. Orbitals of like energies are listed together. Atoms beyond Ne have that basis uncontracted, and SBKJC core potentials, after Huo and Kim (Chem. Phys. Lett. 319, 576). Ionisation from those cores is left out.", "on_G₀W₀'s_levels": "The same sum, on ωB97X-D3(BJ)'s orbitals in that basis, with their binding energies from PySCF's G₀W₀ (density-fitted, by analytic continuation), and with no level moved. Each estimates a band of the photoelectron spectrum, without spin–orbit coupling, though beyond about 20 eV a real band often breaks up into satellites. Levels that DFT puts deeper than 40 eV only keep DFT's energies, and are marked so. A level's make-up is Löwdin's, in the free atoms' orbitals.", "dipole_and_polarisability": "ωB97M-V without its VV10 term, in PySCF, with all electrons in x2c-TZVPPall and diffuse functions. The polarisability is the electronic part alone, from the dipole in small static fields."}, "checks_against_measurements": ["On 13 measured peak cross sections of main-group molecules (etchants, CO2 and halides of Si, Ga, Ge and Sn), BEB on Hartree–Fock's levels is off by a mean of 1.54 Å² (20.6%), and it misses the limits that were set beforehand (20% in values, 50% in their differences, and 85% of those with the right sign). Its mean signed error is -9.8%, and its largest is 3.71 Å². Its differences between related molecules are 38% off, and 10 of the 11 that are clearly not zero have the right sign. On those 13, BEB on G₀W₀'s levels is off by 22.7%, and misses the limits too. On 7 more (alcohols, oxides of nitrogen and C2H2), which are too few to judge, the two are off by 12.5% and 20.6%, or 16.1% and 19.5% with a rough value for SiMe4.", "The rates, and the cross sections away from the peak, aren't checked.", "On 240 measured photoelectron bands up to 20 eV, of 50 small closed-shell molecules with no metal (matched in order), G₀W₀ is off by a mean of 0.24 eV (1.6%) and at most 1.0 eV, which passes the limit of 3% that was set beforehand. On 58 measured first bands of closed shells, many with heavy atoms, G₀W₀ is off by a mean of 0.15 eV (1.3%) and at most 0.5 eV, which passes the limit of 3% that was set beforehand. Radicals' aren't checked.", "On 16 measured polarisabilities (of hydrides, halides, three metallocenes and OsO4), ωB97M-V is off by a mean of 0.31 Å³ (3.6%), which passes the limit of 6% that was set beforehand, as do its trends. It had no case like this one, so this counts as unchecked."], "vertical_ionisation_energy_eV": {"ωB97M-V": 9.1, "PBE0-D3(BJ)": 8.87, "r²SCAN-D4": 8.81, "B2GP-PLYP-D3(BJ)": 9.14, "CCSD(T)": 9.22}, "Hartree–Fock_orbitals_[binding_eV,kinetic_eV,electrons]": [[9.2, 27.8, 2, "moved to the ionisation energy"], [11.3, 53.4, 2], [11.7, 46.2, 2], [13.7, 35.2, 4], [14.6, 27.2, 2], [14.9, 34.6, 2], [16.0, 34.4, 2], [16.8, 37.1, 2], [17.5, 33.4, 2], [21.4, 42.5, 2], [25.3, 35.2, 2], [27.8, 49.9, 2], [31.4, 347.3, 10], [35.6, 80.3, 2], [122.6, 166.7, 6], [178.6, 88.6, 2], [305.5, 435.9, 6], [558.1, 794.4, 2]], "BEB_cross_section_Å²": {"10 eV": 0.163, "12 eV": 0.607, "15 eV": 1.71, "20 eV": 4.32, "30 eV": 8.17, "50 eV": 11.5, "70 eV": 12.4, "100 eV": 12.2, "200 eV": 9.97, "500 eV": 6.1, "1000 eV": 3.8}, "its_peak": {"eV": 78, "Å²": 12.4}, "BEB_rate_coefficient_for_Maxwellian_electrons_m³_per_s": {"kT = 2 eV": {"value": 3.3e-16, "with_the_methods'_highest_and_lowest_ionisation_energies": [3.1e-16, 3.8e-16]}, "kT = 3 eV": {"value": 2.5e-15, "with_the_methods'_highest_and_lowest_ionisation_energies": [2.4e-15, 2.7e-15]}, "kT = 5 eV": {"value": 1.6e-14, "with_the_methods'_highest_and_lowest_ionisation_energies": [1.6e-14, 1.7e-14]}, "kT = 10 eV": {"value": 8.3e-14, "with_the_methods'_highest_and_lowest_ionisation_energies": [8.2e-14, 8.5e-14]}}, "on_G₀W₀'s_levels": {"G₀W₀_levels_[binding_eV,kinetic_eV,electrons,make-up]": [[9.2, 39.7, 2, "43% Ga 4s, 29% O 2p"], [9.9, 57.1, 2, "66% O 2p, 21% C 2p"], [10.7, 45.0, 2, "38% O 2p, 23% Ga 4s"], [12.8, 34.8, 4, "52% C 2p, 33% H 1s"], [13.9, 27.8, 2, "59% C 2p, 38% H 1s"], [14.0, 33.7, 2, "46% C 2p, 27% H 1s"], [14.7, 33.4, 2, "62% C 2p"], [15.6, 36.0, 2, "54% C 2p"], [16.1, 35.9, 2, "49% C 2p, 22% O 2p"], [19.3, 47.4, 2, "25% H 1s, 24% C 2s"], [22.5, 36.3, 2, "48% C 2s, 33% H 1s"], [24.3, 147.7, 2, "32% Ga 3d, 31% C 2s"], [25.7, 234.7, 2, "63% Ga 3d, 20% C 2s"], [26.0, 353.9, 8, "100% Ga 3d"], [29.9, 72.4, 2, "60% O 2s"], [104.6, 165.6, 6, "100% Ga 3p", "DFT's"], [155.5, 87.9, 2, "100% Ga 3s", "DFT's"], [279.6, 435.5, 6, "99% C 1s", "DFT's"], [521.9, 793.8, 2, "100% O 1s", "DFT's"]], "BEB_cross_section_Å²": {"10 eV": 0.124, "12 eV": 0.725, "15 eV": 2.11, "20 eV": 5.12, "30 eV": 9.36, "50 eV": 12.9, "70 eV": 13.8, "100 eV": 13.5, "200 eV": 11.1, "500 eV": 6.79, "1000 eV": 4.23}, "its_peak": {"eV": 77, "Å²": 13.8}, "BEB_rate_coefficient_for_Maxwellian_electrons_m³_per_s": {"kT = 2 eV": 3.8e-16, "kT = 3 eV": 3e-15, "kT = 5 eV": 1.9e-14, "kT = 10 eV": 9.6e-14}, "agreement": "Its first level, at 9.16 eV, is 1% above ωB97M-V's vertical ionisation energy. Its peak is 11% above that on Hartree–Fock's levels, and its rate at kT = 3 eV is 18% above theirs."}, "in_ωB97M-V": {"dipole_moment_D": 0.88, "mean_polarisability_Å³": 11.3}, "atoms_in_ωB97X-D3(BJ)_Å": "Ga 0.000 0.000 0.000; C 1.996 -3.121 -0.255; C 0.966 -2.767 0.811; C 1.630 -2.332 2.113; O 0.101 -1.763 0.337; H 2.640 -2.258 -0.455; H 2.627 -3.954 0.068; H 1.496 -3.401 -1.185; H 0.354 -3.657 1.013; H 0.873 -2.061 2.853; H 2.270 -1.461 1.935; H 2.250 -3.132 2.527", "run_times": ["ωB97X-D3(BJ) relaxations of a neutral species, with its vibrations, and its single points in four functionals and with spin–orbit coupling, and its ions at that structure, its Hartree–Fock orbitals and its dipole in small fields, in PySCF (12 atoms): 770 s on 4 vCPUs (Intel Xeon).", "ωB97X-D3(BJ) single points of a neutral and its cation, with the neutral's Hartree–Fock orbitals and G0W0 levels, in PySCF (12 atoms): 116 s on 4 vCPUs (AMD EPYC)."]}